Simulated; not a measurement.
{"formula": "Ta3N5", "space_group": "Cmcm", "property": "relaxed structure and ground state", "method": {"name": "LAK", "program": "VASP 6.6.1", "in_general": "The crystal is relaxed with density functional theory in VASP, a plane-wave PAW code, using LAK, a meta-GGA functional, with spin. DFT starts from a learned potential's guess (PET-MAD or PET-OMat) where that lies near the starting structure, and from the starting structure too where the guess goes far. A few collinear magnetic orders are tried wherever a moment survives, and the relaxation keeps the starting symmetry unless such an order lowers it. All this is at 0 K, for perfectly ordered crystals, without zero-point energy, spin–orbit coupling, a Hubbard U or long-range dispersion forces. VASP gives the energies, forces and stresses, and our own optimiser moves the atoms and the cell, with the stress corrected for the finite cutoff."}, "values": {"volume_Å3_per_atom": 13.01, "density_g_per_cm3": 9.78, "formation_energy_eV_per_atom": -1.299, "band_gap_eV": 1.87, "least_direct_gap_eV": 2.08, "magnetic_order": "none"}, "structure": {"cell": {"a": 3.883, "b": 10.331, "c": 10.379}, "sites": [["Ta", "4c", 0, 0.1951, 0.25], ["Ta", "8f", 0, 0.133, 0.5606], ["N", "4c", 0, 0.7623, 0.25], ["N", "8f", 0, 0.047, 0.1179], ["N", "8f", 0, 0.3074, 0.0746]], "relaxed_in": "LAK", "starting_structure": "a measured one from the Crystallography Open Database", "before_relaxation": {"space_group": "Cmcm", "cell": {"a": 3.886, "b": 10.212, "c": 10.262}, "sites": [["Ta", "4c", 0, 0.1971, 0.25], ["Ta", "8f", 0, 0.1346, 0.5591], ["N", "4c", 0, 0.7632, 0.25], ["N", "8f", 0, 0.047, 0.1195], ["N", "8f", 0, 0.3086, 0.0738]]}}, "measured": ["Measured at 16 K: a = 3.886 Å, b = 10.212 Å and c = 10.262 Å (Acta Crystallographica C 47, 2291, 1991; COD 1005006). The relaxed volume is 2.2% larger. In the measured cell, the relaxed fractional coordinates put every atom within 0.03 Å of its measured place."], "notes_on_the_results": {"notes": ["Relaxed Ta₃N₅: space group Cmcm, 16 atoms in the primitive cell, 13.01 Å³ per atom, 9.78 g/cm³", "Neighbours: Ta1 has 6 N (2 at 2.05, 2 at 2.06 and 2 at 2.16 Å) and 6 Ta (4 at 3.28 and 2 at 3.29 Å). Ta2 has 6 N at 1.95 to 2.28 Å and 6 Ta at 3.02 to 3.35 Å. N1 has 4 Ta (2 at 2.06 and 2 at 2.24 Å). N2 has 3 Ta (1 at 1.95 and 2 at 2.05 Å). N3 has 4 Ta (2 at 2.04, 1 at 2.16 and 1 at 2.28 Å).", "Formation energy: −1.299 eV per atom, from bcc Ta (space group Im-3m) and N₂ molecules.", "Magnetism: no moments survive from a start with parallel spins.", "Band gap (LAK): 1.87 eV, indirect, from a point near k = (0.29, 0, 0) to the zone-boundary point k = (0, 1, 0). The least direct gap is 2.08 eV, at a point near k = (0, 0.5, 0). Here k is in the reciprocal axes of the conventional cell."]}, "run_times": {"this_calculation": ["VASP, LAK single point, 2 runs (16 atoms): 5.8 min (96 k-points) and 23 min (24 k-points, spin-polarised, light settings) on 4 vCPUs.", "The learned potential PET-OMat, finite-difference Hessian to precondition DFT's relaxation (16 atoms): 5 s on 4 vCPUs (AMD EPYC).", "VASP, LAK relaxation (16 atoms, 24 k-points, 4 steps): 9.1 min on 4 vCPUs (AMD EPYC).", "VASP, LAK single point with band energies (16 atoms, 48 k-points, bands at 112 k-points): 20 min on 4 vCPUs (AMD EPYC).", "Together these used 3.9 vCPU-hours."]}}